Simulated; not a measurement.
{"formula": "Zr2Pd2GaSb", "space_group": "I-42d", "property": "band gap under pressure", "method": {"name": "r²SCAN, from cells of slightly less and more volume with the shape and atoms relaxed, at 0 K", "program": "dft", "known_error": "In our tests of r²SCAN on nine mostly stiff crystals without moments, the gap's dE/d ln V was on average 1.0 eV from the measured one and its dE/dP 7 meV per GPa, though a soft crystal's error per GPa can be many times that."}, "notes": ["The slopes leave out spin–orbit coupling, which can change them.", "The remaining notes are on the crystal's structure and ground state.", "In an intermetallic compound, boride, carbide or silicide of a transition metal, the gap in r²SCAN can be too wide as well as too narrow."], "caution": "Some of these results are doubtful; see the notes after them.", "values": {"gap_slope_with_pressure_meV_per_GPa": 7.5, "gap_slope_with_log_volume_eV": -0.97, "least_direct_gap_slope_with_log_volume_eV": -0.97, "hydrostatic_bulk_modulus_GPa": 130}, "structure": {"cell": {"a": 6.266, "c": 12.507}, "sites": [["Zr", "8c", 0, 0, 0.2441], ["Pd", "8d", 0.246, 0.25, 0.125], ["Ga", "4a", 0, 0, 0], ["Sb", "4b", 0, 0, 0.5]], "relaxed_in": "r²SCAN", "starting_structure": "a calculated one from the Open Quantum Materials Database"}, "ground_state": {"method": "r²SCAN", "program": "dft", "energy_above_hull_meV_per_atom": 0, "band_gap_eV": 0.65, "band_gap_with_spin_orbit_eV": 0.62, "magnetic_order": "none"}, "notes_on_the_results": {"notes": ["With 2% less and more volume (steps of 0.02 in ln V), and the shape and atoms relaxed, the pressure changes by +2.73 and −2.49 GPa, which is a bulk modulus of 130 GPa. Each 1% of volume changes a by 0.33% and c by 0.35%.", "The r²SCAN gap changes by +20 meV when squeezed and by −19 meV when stretched, so dE/d ln V is −0.97 eV and dE/dP is 7.5 meV per GPa.", "The gap stays direct, so the least direct gap has nearly the same slope.", "A slope of under 1 eV in the volume is within the method's error, so even its sign is unsure."]}, "run_times": {"this_property": ["r²SCAN relaxation in a fixed cell, 5 runs (12 atoms, 147 k-points): from 7 s (1 step) to 17 s (2 steps) on 16 vCPUs (AMD EPYC), summing to 64 s.", "r²SCAN single point with band energies, 3 runs (12 atoms, 5×5×5 k-mesh, bands at 31 k-points): 28 to 36 s each on 4 vCPUs (AMD EPYC), summing to 98 s.", "Together these used 24 vCPU-minutes."]}}